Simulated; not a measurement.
{"formula": "K5AuP2", "space_group": "P6_3/mmc", "property": "band gap under pressure", "method": {"name": "r²SCAN+rVV10, from cells of slightly less and more volume with the shape and atoms relaxed, at 0 K", "program": "dft", "known_error": "In our tests of r²SCAN on nine mostly stiff crystals without moments, the gap's dE/d ln V was on average 1.0 eV from the measured one and its dE/dP 7 meV per GPa, though a soft crystal's error per GPa can be many times that."}, "notes": ["The slopes leave out spin–orbit coupling, which can change them."], "caution": "Some of these results are doubtful; see the notes after them.", "values": {"gap_slope_with_pressure_meV_per_GPa": 117, "gap_slope_with_log_volume_eV": -2.57, "least_direct_gap_slope_with_log_volume_eV": -3.09, "hydrostatic_bulk_modulus_GPa": 22.1}, "structure": {"cell": {"a": 5.597, "c": 18.645}, "sites": [["K", "2c", "1/3", "2/3", 0.25], ["K", "4e", 0, 0, 0.1466], ["K", "4f", "1/3", "2/3", 0.049], ["Au", "2d", "1/3", "2/3", 0.75], ["P", "4f", "1/3", "2/3", 0.6221]], "relaxed_in": "r²SCAN+rVV10", "starting_structure": "a measured one from the Crystallography Open Database"}, "ground_state": {"method": "r²SCAN+rVV10", "program": "dft", "energy_above_hull_meV_per_atom": 0, "band_gap_eV": 0.84, "band_gap_with_spin_orbit_eV": 0.84, "magnetic_order": "none"}, "notes_on_the_results": {"notes": ["With 2% less and more volume (steps of 0.02 in ln V), and the shape and atoms relaxed, the pressure changes by +0.46 and −0.42 GPa, which is a bulk modulus of 22.1 GPa. Each 1% of volume changes a by 0.35% and c by 0.31%.", "The r²SCAN+rVV10 gap changes by +52 meV when squeezed and by −51 meV when stretched, so dE/d ln V is −2.57 eV and dE/dP is 116.6 meV per GPa.", "The least direct gap changes by +62 meV when squeezed and by −61 meV when stretched, so its dE/d ln V is −3.09 eV and its dE/dP is 140.1 meV per GPa.", "In this method a strain lowers the structure's energy, so it is mechanically unstable, and these results are for it with its symmetry kept.", "The remaining notes are on the crystal's structure and ground state.", "At its size, the gap in r²SCAN+rVV10 is typically 20 to 40% too narrow, by our tests, and can be under half the real one."]}, "run_times": {"this_property": ["r²SCAN+rVV10 relaxation in a fixed cell, 5 runs (16 atoms, 98 k-points): from 9 s (1 step) to 19 s (4 steps) on 16 vCPUs (AMD EPYC), summing to 63 s.", "r²SCAN+rVV10 single point with band energies, 3 runs (16 atoms, 72 k-points): from 9 s to 11 s (both of those: bands at 19 k-points) on 16 vCPUs (AMD EPYC), summing to 30 s.", "Together these used 25 vCPU-minutes."]}}